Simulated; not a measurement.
{"formula": "AuSn", "space_group": "Pnma", "property": "surface energy and work function", "of": {"face": "(1 0 0)", "termination": "Au, with Sn at 0.52 Å beneath it as cut"}, "method": {"name": "r²SCAN on a slab", "program": "dft", "known_error": "In our r²SCAN tests, work functions were 0.2 eV too low on average and up to 0.7 (37 faces of 16 crystals), and five elements' mean surface energies within 21% of measurement; compounds' are untested."}, "notes": ["The surface stress is rough: in our test on one face of a metal, it went from 0.8 to 1.9 N/m with the mesh and the thickness.", "The cut breaks 19.6 Au–Sn (2.94 Å) and 9.8 Au–Au (3.03 Å) bonds per nm², for the two new faces together.", "The slab is bare and stoichiometric. A learned potential (PET-OMat) chose its cut and starting positions, from which r²SCAN relaxed it. A reconstruction may have been missed, and no other thickness was tried.", "The values leave out spin–orbit coupling."], "structure": {"cell": {"a": 8.609, "b": 3.639, "c": 5.614}, "sites": [["Au", "4c", 0.0908, 0.25, 0.1654], ["Sn", "4c", 0.1516, 0.25, 0.6585]], "relaxed_in": "r²SCAN", "starting_structure": "a calculated one from the Alexandria database", "slab": {"atoms": 16, "thickness_A": 17.2, "surface_cell": {"a": 3.64, "b": 5.61, "gamma": 90.0}}}, "values": {"surface_energy_J_per_m2": 0.69, "work_function_eV": 4.39, "tensile_surface_stress_averaged_over_directions_N_per_m": 0.7, "outer_atoms_move_out_from_slab_middle_A": {"Au": -0.21}}, "ground_state": {"method": "r²SCAN", "program": "dft", "energy_above_hull_meV_per_atom": 32, "magnetic_order": "none"}, "notes_on_the_results": {"notes": ["Another cut of this face gives 0.67 J/m².", "The remaining notes are on the crystal's structure and ground state.", "The crystal lies 32 meV per atom above another structure of this formula, a measured one (COD 1510301) in space group P6_3/mmc."]}, "run_times": {"this_property": ["The learned potential PET-OMat, first guess at the structure, which DFT may not use (8 atoms): 8 s on 4 vCPUs (AMD EPYC).", "The learned potential PET-OMat, screening and relaxations of candidate slabs, 3 runs (at most 112 atoms): from 48 s (1 face) to 6.3 min (13 faces) on 16 vCPUs (AMD EPYC), summing to 9.5 min.", "r²SCAN relaxation in a fixed cell, 4 runs (cell with vacuum): from 18 s (16 atoms, 70 k-points, 4 steps) to 73 s (32 atoms, 28 k-points, 6 steps) on 16 vCPUs (AMD EPYC), summing to 2.6 min.", "r²SCAN single point, 7 runs: from 13 s (8 atoms, 1,200 k-points) to 53 s (32 atoms, 50 k-points, cell with vacuum) on 16 vCPUs (AMD EPYC), summing to 3.2 min.", "Together these used 4.1 vCPU-hours.", "These runs were for 4 cuts of its faces together."]}}